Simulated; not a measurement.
{"formula": "Ti3O5", "space_group": "C2/c", "property": "core-level binding energy in X-ray photoemission", "of": {"line": "O 1s"}, "method": {"name": "HSE06 without the valence electrons' spin–orbit coupling, with a core electron taken out of one atom in a supercell of 64 atoms, and the valence electrons relaxed (ΔSCF)", "program": "dft", "known_error": "In our tests without moments, this calculation in HSE06 missed 25 measured lines of B to Ti by 0.45 eV on average, mostly on the low side."}, "notes": ["The spins were started in the crystal's ferromagnetic order, but without its U.", "Counted from the valence band's top, an energy tells as much of that top as of the atom's charge, and a spectrum that is counted from the Fermi level would lie higher.", "The energies are the calculation's own, with no measured line to set their scale. In the supercell, the DFT code's search for a lower state of the electrons was off. Satellites, vibrations and surfaces are left out.", "The remaining notes are on the crystal's structure and ground state.", "A real form can lie above another if it is made at high pressure or temperature. DFT can also misrank two forms, as r²SCAN puts rutile above anatase, and hcp Co above bcc.", "r²SCAN+U can choose the wrong magnetic order, or give one to a crystal that really has none.", "A U can give moments to a compound with one d electron that really has none, as it does the metal SrVO₃, and VO₂, whose ions really pair."], "caution": "Some of these results are doubtful; see the notes after them.", "values": {"binding_energy_from_the_valence_band_top_eV": null, "range_over_the_sites_eV": 0.33, "counted_from": "the valence band's top"}, "structure": {"cell": {"a": 10.406, "b": 5.056, "c": 7.191, "beta": 112.79}, "sites": [["Ti", "4a", 0, 0, 0], ["Ti", "8f", 0.1324, 0.4899, 0.227], ["O", "4e", 0, 0.1877, 0.25], ["O", "8f", 0.0744, 0.3348, 0.942], ["O", "8f", 0.1849, 0.1469, 0.6538]], "relaxed_in": "r²SCAN+U (U = 1.4 eV on Ti)", "starting_structure": "a measured one from the Crystallography Open Database"}, "ground_state": {"method": "r²SCAN+U", "program": "dft", "energy_above_hull_meV_per_atom": 14, "magnetic_order": "ferromagnetic", "kind_of_order_is_decided_in_this_method": false}, "notes_on_the_results": {"notes": ["The hole leaves the supercell charged, and the permittivity with which that is corrected for couldn't be calculated. So the energies are too low, by up to about 1.5 eV in a supercell of the usual size, and aren't counted as this crystal's values. The range over the sites needs no such correction.", "These are the figures that aren't counted. O1 529.68 eV, O2 529.41 eV and O3 529.35 eV. Their mean over the atoms is 529.44 eV.", "The remaining notes are on the crystal's structure and ground state.", "The crystal lies 14 meV per atom above another structure of this formula, one from our own calculations in space group Cmc2_1.", "The magnetic order is undecided, since the lowest states are too close to rank with confidence."]}, "run_times": {"this_property": ["HSE06 single point (16 atoms, 48 k-points, spin-polarised): 3.0 min on 16 vCPUs (AMD EPYC).", "HSE06 ΔSCF core-level binding energy from a ground state and a core-hole run, 3 runs (64 atoms, 12 k-points, spin-polarised): 55 min to 4.5 h each on 32 vCPUs (AMD EPYC), summing to 8.1 h.", "r²SCAN+U single point (16 atoms, 48 k-points, spin-polarised): 13 s on 4 vCPUs (AMD EPYC).", "r²SCAN+U single point (16 atoms, 180 k-points, spin-polarised): 13 s on 16 vCPUs (AMD EPYC).", "r²SCAN single point (16 atoms, 48 k-points, spin-polarised): 21 s on 4 vCPUs (AMD EPYC).", "r²SCAN ΔSCF core-level binding energy from a ground state and a core-hole run, 3 runs (64 atoms, 45 k-points, spin-polarised): 5.6 to 8.1 min each on 16 vCPUs (AMD EPYC), summing to 21 min.", "Together these used 265 vCPU-hours."]}}